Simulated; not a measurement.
{"formula": "CoZnGe", "space_group": "P4_2/mmc", "property": "Bader charges", "method": {"name": "r²SCAN, with Bader's analysis of the density", "program": "our DFT code", "known_error": "In our tests on over 100 crystals, our DFT code's and VASP's mean charges of an element differed by 0.01 e in the median, and by about 0.3 e at most, in perchlorates, where our DFT code's match a calculation with all the electrons."}, "notes": ["A Bader charge is not an oxidation state: in a salt it's usually smaller, and in an alloy it also counts how the atoms share the space.", "Our own script averages the atoms' charges, and gives any maximum of the density on a bond between two like atoms of a non-metal or metalloid to those atoms.", "Electrons between the atoms, as in an electride, count as an atom's unless the density has a maximum there.", "The remaining notes are on the crystal's structure and ground state.", "r²SCAN puts the magnetic metals Cr, Fe and Co too low in energy beside many of their compounds, so one that has been made can seem unstable, most of all where that element is among its competing phases."], "caution": "The crystal's structure or ground state is in some doubt; see the notes after the results.", "values": {"mean_charges_e": {"Co": -0.25, "Zn": 0.32, "Ge": -0.07}, "mean_basin_volumes_Å3": {"Co": 11.9, "Zn": 13.2, "Ge": 18.0}}, "structure": {"cell": {"a": 4.046, "c": 5.254}, "sites": [["Co", "2e", 0, 0, 0.25], ["Zn", "2c", 0, 0.5, 0], ["Ge", "2d", 0, 0.5, 0.5]], "relaxed_in": "r²SCAN", "starting_structure": "a calculated one from the Alexandria database"}, "ground_state": {"method": "r²SCAN", "program": "our DFT code", "energy_above_hull_meV_per_atom": 73, "magnetic_order": "ferromagnetic", "kind_of_order_is_decided_in_this_method": false}, "notes_on_the_results": {"notes": ["The remaining notes are on the crystal's structure and ground state.", "Another structure of this formula, one built by analogy with a form of MgCoGe, in space group P4/nmm, lies 36 meV per atom below the crystal.", "The magnetic order is undecided, since the lowest states are too close to rank with confidence. DFT often gives a metal weak moments that the real one lacks, so this one's may not be real."]}, "run_times": {"this_property": ["Our DFT code, r²SCAN single point with Bader charges (6 atoms, 1,152 k-points, spin-polarised): 2.4 min on 4 vCPUs (Intel Xeon)."]}}